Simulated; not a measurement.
{"formula": "Fe2Pt5Ge", "space_group": "Pbam", "property": "Mössbauer parameters", "of": {"nucleus": "57Fe"}, "method": {"name": "r²SCAN", "program": "dft", "known_error": ""}, "notes": ["The parameters are for atoms at rest. Velocities are for the γ ray of 14.41 keV. The splitting has the sign of eQVzz, for the excited level's tabulated quadrupole moment Q of +160 mb (Stone, IAEA, INDC(NDS)-0833, 2021).", "The isomer shift is against α-iron, at room temperature, from the density at the nucleus by a straight line that is fitted to the measured shifts of 37 sites. A negative field opposes the moment. The field's orbital and dipolar parts are left out. It isn't given as a value for a metal that is under two thirds Fe or has a platinum metal, since in our tests it was 8 to 20 T too small in FeNi, FePt and FeRh, so a small one can even have the wrong sign.", "Spin–orbit coupling is left out, which can move the gradients at and beside Pt. In our tests it moved some heavy elements' by next to nothing, and Bi's in Bi₂Se₃ by over half.", "The gradients are those of the magnetic state, whose order, uneven filling of the orbitals or slight distortion can give a site a gradient or an asymmetry that the structure's symmetry forbids.", "A range runs over a site's atoms, which the magnetic state makes differ.", "The remaining notes are on the crystal's structure and ground state.", "r²SCAN puts the magnetic metals Cr, Fe and Co too low in energy beside many of their compounds, so one that has been made can seem unstable, most of all where that element is among its competing phases.", "A non-collinear magnetic order, of which none was calculated, may be lower.", "r²SCAN can give a metal moments that are too large, or that the real one lacks, and can choose the wrong order."], "caution": "The crystal's structure or ground state is in some doubt; see the notes after the results.", "values": {"sites": {"Fe": {"isomer_shift_mm_per_s": 0.44, "quadrupole_splitting_mm_per_s": {"from": -0.42, "to": 0.94}, "Vzz_1e21_V_per_m2": {"from": -2.44, "to": 5.66}, "asymmetry": {"from": 0.02, "to": 0.53}, "contact_hyperfine_field_T": null, "spin_moment_in_atomic_sphere_μB": 3.4}}}, "structure": {"cell": {"a": 5.508, "b": 10.693, "c": 3.965}, "sites": [["Fe", "4g", 0.1912, 0.1408, 0], ["Pt", "2b", 0, 0, 0.5], ["Pt", "4g", 0.2078, 0.3929, 0], ["Pt", "4h", 0.0505, 0.7398, 0.5], ["Ge", "2d", 0, 0.5, 0.5]], "relaxed_in": "r²SCAN", "starting_structure": "a calculated one from the Alexandria database"}, "ground_state": {"method": "r²SCAN", "program": "dft", "energy_above_hull_meV_per_atom": 58, "magnetic_order": "antiferromagnetic"}, "notes_on_the_results": {"notes": ["At Fe the calculation gives a contact hyperfine field of −9.6 to −8.3 T.", "By Löwdin's projections, Fe's d orbitals hold 6.46 electrons, and dxy + dx²−y² − (dxz + dyz)/2 − dz² is +0.32, with z along the axis of Vzz. These counts move charge from anions to cations, so they compare only between sites with like neighbours, and to about 0.03 electron. A positive imbalance makes Vzz more positive, but uneven p orbitals, which aren't counted, often outweigh it.", "The remaining notes are on the crystal's structure and ground state.", "In its magnetic order, a distortion strains the crystal by up to 0.9% and shifts atoms by up to 0.01 Å, which is averaged out in the structure that is given."]}, "run_times": {"this_property": ["r²SCAN single point with electric field gradients, 2 runs (32 atoms, spin-polarised): 2.4 min (147 k-points) and 3.0 min (240 k-points) on 16 vCPUs (Intel Xeon).", "r²SCAN single point (32 atoms, 192 k-points, spin-polarised): 4.2 min on 16 vCPUs (Intel Xeon).", "Together these used 2.6 vCPU-hours."]}}